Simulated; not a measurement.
{"material": "amorphous La₂Si₂O₇", "defect": "N in place of O", "method": "These results are calculated by density functional theory, in the hybrid HSE06 unless a key names another functional. The film is modelled by 6 periodic cells, with no surface, which were chosen from 8 for a low energy, a wide gap and few dangling bonds. First the learned potential PET-MAD-S 1.6 quenched them from the melt at about 70 K/ps, with springs to keep hot anions from pairing. r²SCAN then aged each by keeping whichever of over 100 local disturbances lowered it, and r²SCAN+rVV10 relaxed it to zero stress. Plain r²SCAN then relaxed its atoms once more. Each site is a random O atom of a cell. The film only relaxes about the defect, and isn't melted or annealed with it, so an impurity that was there during growth may be bonded otherwise. Our plane-wave PAW DFT code relaxed each charge at fixed volume and spin, first in r²SCAN (500 eV) from distorted starts and from the neighbouring charges' structures, and then in HSE06 (450 eV) from the best of those, at Γ. Spin–orbit coupling and zero-point motion are left out. Charged cells have Kumagai and Oba's correction, and vertical levels that of Gake et al., both in our own code, with the film's dielectric constants from perturbation theory in r²SCAN, at Γ in one to three of its cells.", "known_error": "In our tests, mostly on vacancies, H and main-group guests in oxides and nitrides, a site's thermodynamic level in HSE06 moved by 0.05 eV in VASP at the same structures (root mean square), by 0.2 in a cell four times as large, and by 0.2 with 60% more starts, which moved a mean of six sites by 0.1. Most hardly moved, and a few by 1 eV or more. Those starts moved HSE06's vertical levels by 0.4 eV, and formation energies in both HSE06 and r²SCAN by 0.2, apart from two sites in Si₃N₄. Where we compared them, HSE06's gaps of such cells lay from about 1.5 eV under measured ones (SiO₂ and AlN) to about 1 over (Nb₂O₅), so whether a level near an edge is in a real film's gap isn't settled.", "check_against_measurements": "In HSE06, eleven vertical levels in amorphous oxides were 0.9 eV from measured absorption, photoemission and detrapping energies (root mean square), which misses our bar of 0.6, though an absorption also has the attraction that these leave out. The error in a change was 1.2 eV, against 2.1 for predicting none. HSE06's thermodynamic levels in two silicate glasses failed against redox potentials in melts: under 80% of pairs were in order, and changes were worse than predicting none. A melt compensates each charge and these cells don't, and the errors follow the defect's charge, by about 1 eV for each unit.", "definitions": "A level is the Fermi level at which two relaxed charges are equal in energy, whatever barrier lies between them. A vertical level keeps the atoms of its first charge, and has no attraction between electron and hole. Each method's edges are its own highest filled and lowest empty levels of the same cell with nothing added. They can be tail states, and they and the film's own traps can lie on the miscoordinated atoms that a fast quench leaves. U is the level at which a charge gains an electron less that at which it loses one. It is given only at sites where every carrier is on or beside the defect, so its mean needn't be the difference of the mean levels. A carrier counts as spread if under about half of it lies in a sphere of 15 atoms' volume. So small a cell can't hold a shallow, hydrogen-like state. A state with no unpaired electron is spin-restricted. Each method has its own state of each charge, which is the lowest that it found, except that one with a spread carrier has to be 0.7 eV lower to count, and one with a carrier trapped elsewhere 0.5 eV. Charges that weren't tried can be lower, as the film itself can trap further carriers. A bond is any contact within 0.45 Å of the covalent radii's sum that no third atom bridges at over 80°. Formation energies have the Fermi level at the method's own valence edge, and exchange atoms with N₂ molecules and O₂ molecules. They leave out what the glass itself gained, where undoing the defect shows a gain. An atom's spin or share is that in its Voronoi cell.", "charges_tried": ["+1", "0", "−1"], "site": "1 of 6", "place_angstrom": [7.55, 10.25, 10.46], "bonds_of_the_O_that_was_there_in_r2scan": "Si at 1.62, La at 2.45, La at 2.67, La at 2.88 Å", "the_host_cells_atoms_by_number_of_bonds_in_r2scan": {"La": {"6": 1, "7": 9, "8": 8, "9": 2}, "O": {"2": 4, "3": 41, "4": 25}, "Si": {"4": 20}}, "structure_before_relaxing_made_from_the_r2scan_host": {"lattice_angstrom": [[11.653, -0.298, -0.091], [-0.302, 11.568, 0.179], [-0.093, 0.178, 11.72]], "positions_angstrom": {"La1": [3.05, 7.36, 1.51], "La2": [6.47, 0.7, 4.07], "La3": [3.47, 11.09, 6.94], "La4": [6.36, 5.7, 11.92], "La5": [8.95, 8.42, 9.09], "La6": [4.01, 3.7, 6.88], "La7": [3.03, 3.12, 10.58], "La8": [7.84, 4.84, 3.77], "La9": [9.63, 1.43, 6.59], "La10": [5.71, 7.01, 6.27], "La11": [9.17, 8.69, 0.76], "La12": [8.57, 8.97, 4.64], "La13": [1.83, 1.69, 4.44], "La14": [5.5, 8.92, 10.52], "La15": [0.8, 5.25, 5.15], "La16": [1.0, 9.19, 10.08], "La17": [8.25, 2.03, 0.75], "La18": [0.55, 9.43, 4.1], "La19": [9.4, 4.16, 9.6], "La20": [11.39, 0.55, 10.9], "O21": [3.84, 5.47, 2.42], "O22": [8.76, 4.33, 6.16], "O23": [4.44, 1.96, 8.68], "O24": [2.73, 4.1, 4.5], "O25": [10.22, 10.45, 3.8], "O26": [8.05, 2.73, 8.0], "O27": [0.82, 5.03, 11.79], "O28": [10.61, 6.12, 10.33], "O29": [3.31, 9.56, 11.32], "O30": [4.71, 10.83, 9.09], "O31": [1.0, 10.98, 5.93], "O32": [3.72, 4.87, 9.14], "O33": [5.69, 11.17, 6.44], "O34": [7.97, -0.02, 8.05], "O35": [0.23, 3.85, 2.39], "O36": [10.78, 2.97, 7.98], "O37": [6.52, 0.99, 10.16], "O38": [7.56, 9.22, 2.39], "O39": [1.23, 7.6, 6.42], "O40": [7.45, 6.61, 2.19], "O41": [8.63, 6.14, 8.18], "O42": [8.06, 11.12, 5.7], "O43": [10.46, 9.49, 10.63], "O44": [6.14, 7.95, 4.11], "O45": [10.28, 7.98, 2.83], "O46": [1.17, 2.32, 9.37], "O47": [5.41, 7.98, 1.34], "O48": [3.39, 6.13, 6.46], "O49": [8.51, 0.49, 2.81], "O50": [10.4, 10.99, 7.6], "O51": [1.55, 3.96, 7.16], "O52": [1.65, 11.4, 3.25], "O53": [1.45, 2.31, 0.5], "O54": [10.66, 6.03, 1.2], "O55": [1.34, 11.13, 11.65], "O56": [3.66, 11.09, 1.59], "O57": [4.09, 11.18, 4.22], "O58": [7.81, 4.11, 11.17], "O59": [0.66, 1.55, 6.87], "O60": [7.17, 2.53, 5.49], "O61": [6.12, 1.41, 1.72], "O62": [10.69, 6.03, 6.61], "O63": [3.95, 0.71, 10.83], "O64": [10.16, -0.5, 1.01], "O65": [0.85, 6.93, 3.27], "O66": [4.82, 3.41, 0.33], "O67": [7.3, 9.07, 7.2], "O68": [8.18, 6.73, 5.61], "O69": [11.04, 1.25, 2.76], "O70": [9.22, 3.16, 2.77], "O71": [10.53, 2.89, 11.73], "O72": [5.28, 4.91, 4.62], "O73": [1.35, 10.97, 8.48], "O74": [6.67, 3.88, 2.0], "O75": [4.08, 6.75, 11.0], "O76": [11.21, 8.07, 8.29], "O77": [10.62, 8.46, 5.73], "O78": [5.19, 7.18, 8.74], "O79": [3.65, 8.7, 6.68], "O80": [7.6, 7.63, 10.94], "O81": [2.58, 7.3, 8.74], "O82": [3.49, 1.66, 5.88], "O83": [9.09, 1.1, 10.24], "O84": [4.41, 2.93, 3.01], "O85": [6.26, 4.59, 7.09], "O86": [11.2, 2.86, 4.73], "O87": [2.76, 9.1, 3.09], "O88": [10.27, 5.47, 3.82], "O89": [0.98, 7.61, 11.83], "Si90": [9.04, 5.86, 6.67], "Si91": [5.41, 2.85, 1.72], "Si92": [0.38, 3.47, 0.78], "Si93": [0.31, 11.45, 7.35], "Si94": [5.01, 0.74, 9.56], "Si95": [6.53, 7.95, 2.53], "Si96": [10.01, -0.03, 2.56], "Si97": [7.11, 10.66, 6.96], "Si98": [7.39, 3.51, 6.77], "Si99": [7.89, 0.19, 9.69], "Si100": [11.33, 7.54, 6.81], "Si101": [3.9, 6.44, 9.42], "Si102": [0.68, 2.85, 7.93], "Si103": [2.75, 7.46, 7.09], "Si104": [-0.1, 6.41, 11.7], "Si105": [10.93, 6.48, 2.76], "Si106": [3.11, 10.69, 3.06], "Si107": [4.08, 4.46, 3.64], "Si108": [2.93, 11.05, 11.85], "Si109": [10.71, 2.8, 3.18], "N110": [7.55, 10.25, 10.46]}}, "gap_in_hse06_ev": 6.17, "gap_in_r2scan_ev": 4.92, "levels": [{"charges": "+1/0", "above_valence_edge_in_hse06_ev": 2.84, "below_conduction_edge_in_hse06_ev": 3.33, "above_valence_edge_in_r2scan_ev": 1.89}, {"charges": "0/−1", "above_valence_edge_in_hse06_ev": 2.07, "below_conduction_edge_in_hse06_ev": 4.1, "above_valence_edge_in_r2scan_ev": 1.4}, {"charges": "+1/−1", "above_valence_edge_in_hse06_ev": 2.45, "below_conduction_edge_in_hse06_ev": 3.71, "above_valence_edge_in_r2scan_ev": 1.65}], "vertical_levels": [{"from_charge": "0", "to_charge": "+1", "above_valence_edge_in_hse06_ev": 0.06, "below_conduction_edge_in_hse06_ev": 6.1}, {"from_charge": "0", "to_charge": "−1", "above_valence_edge_in_hse06_ev": 3.61, "below_conduction_edge_in_hse06_ev": 2.56}, {"from_charge": "−1", "to_charge": "0", "above_valence_edge_in_hse06_ev": 0.77, "below_conduction_edge_in_hse06_ev": 5.39}], "u_by_charge_in_hse06_ev": {"0": -0.77}, "states_in_hse06": [{"charge": "+1", "unpaired_electrons": 0, "carriers": "on or beside the defect", "lowest_of_the_charges_tried_at_fermi_levels": "below 2.45 eV", "formation_energy_in_hse06_ev": 2.76, "formation_energy_in_r2scan_ev": 3.6, "correction_included_in_hse06_ev": 0.09, "bonds_of_the_added_N": "O at 1.47, Si at 1.75, La at 2.44, La at 2.55 Å", "new_bonds_between_anions": ["O80–N110 at 1.47 Å"], "other_minima": [{"uncorrected_energy_over_this_in_hse06_ev": 0.32, "unpaired_electrons": 0}, {"uncorrected_energy_over_this_in_hse06_ev": 1.15, "unpaired_electrons": 2}], "unpaired_electrons_tried_in_either_method": [0, 2], "starts": {"HSE06": 3, "r²SCAN": 16}, "largest_force_ev_per_angstrom": 0.037, "relaxed_positions_of_atoms_that_moved_over_0.15_angstrom": {"La4": [6.04, 5.53, 12.06], "La5": [9.29, 8.95, 8.61], "La11": [9.3, 8.85, 0.65], "La14": [5.31, 8.92, 10.48], "La19": [9.29, 4.33, 9.54], "O30": [4.56, 10.78, 9.09], "O33": [5.73, 11.44, 6.58], "O34": [8.05, -0.38, 8.21], "O38": [7.65, 9.06, 2.33], "O40": [7.41, 6.46, 2.06], "O41": [8.7, 6.4, 8.14], "O43": [10.54, 9.7, 10.47], "O44": [6.19, 7.83, 4.02], "O52": [1.76, 11.4, 3.4], "O57": [4.26, 11.05, 4.26], "O60": [7.28, 2.62, 5.38], "O64": [10.35, -0.56, 1.07], "O67": [7.2, 9.08, 6.93], "O76": [11.43, 8.02, 8.29], "O80": [7.73, 8.75, 10.41], "O83": [9.03, 0.96, 10.37], "Si99": [7.86, 0.02, 9.82], "N110": [7.41, 10.1, 10.91]}}, {"charge": "0", "unpaired_electrons": 1, "carriers": "on or beside the defect", "formation_energy_in_hse06_ev": 5.6, "formation_energy_in_r2scan_ev": 5.49, "bonds_of_the_added_N": "Si at 1.72, La at 2.50, La at 2.70, La at 3.05 Å", "atoms_with_most_spin": [{"atom": "N110", "spin": 0.85}], "unpaired_electrons_tried_in_either_method": [1], "starts": {"HSE06": 1, "r²SCAN": 13}, "largest_force_ev_per_angstrom": 0.024, "relaxed_positions_of_atoms_that_moved_over_0.15_angstrom": {"La5": [8.94, 8.18, 9.14], "O41": [8.65, 5.98, 8.17], "N110": [7.49, 10.35, 10.72]}}, {"charge": "−1", "unpaired_electrons": 0, "lowest_of_the_charges_tried_at_fermi_levels": "above 2.45 eV", "formation_energy_in_hse06_ev": 7.67, "formation_energy_in_r2scan_ev": 6.89, "correction_included_in_hse06_ev": 0.12, "bonds_of_the_added_N": "Si at 1.66, La at 2.35, La at 2.55, La at 2.59 Å", "unpaired_electrons_tried_in_either_method": [0], "starts": {"HSE06": 1, "r²SCAN": 9}, "largest_force_ev_per_angstrom": 0.02, "relaxed_positions_of_atoms_that_moved_over_0.15_angstrom": {"La11": [9.04, 8.82, 0.69], "O80": [7.63, 7.48, 10.96], "N110": [7.56, 10.1, 10.51]}}]}